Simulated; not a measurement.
{"formula": "C5H11Cl2N3", "space_group": "P2_1", "property": "band gap", "method": {"name": "HSE06, without phonons or spin–orbit coupling, but for the values that name the coupling", "program": "dft", "known_error": "In our tests on crystals of molecules or rare-gas atoms, HSE06's gap was 2 to 4.6 eV narrower than our G₀W₀'s and 3.8 narrower than one measured band gap, though 0.3 above one edge of absorption."}, "notes": ["HSE06's band edges were sought on its k-mesh, at points where the ground state's bands lie at or near their edges, and where its own levels pointed to a narrower gap. So a place that symmetry doesn't fix is usually taken from those bands, and is only rough.", "Coordinates of k are in the reciprocal axes of the conventional cell."], "values": {"band_gap_eV": 5.71, "gap_type": "indirect, but nearly direct", "valence_top_at": "near k = (0.05, 0, −0.41)", "conduction_bottom_at": "Γ", "least_direct_gap_eV": 5.72, "least_direct_gap_at": "near k = (0, 0, 0.33)", "band_gap_with_spin_orbit_eV": 5.7}, "structure": {"cell": {"a": 4.422, "b": 12.422, "c": 7.469, "beta": 92.66}, "sites": [["C", "2a", 0.009, 0, 0.4834], ["C", "2a", -0.01, 0.4178, 0.8215], ["C", "2a", 0.0067, 0.8152, 0.9357], ["C", "2a", 0.0853, 0.0144, 0.2884], ["C", "2a", 0.1964, 0.3375, 0.8021], ["H", "2a", 0.0221, 0.5971, 0.2916], ["H", "2a", 0.0637, 0.7835, 0.807], ["H", "2a", 0.0442, 0.5824, 0.7695], ["H", "2a", 0.1305, 0.659, 0.4813], ["H", "2a", 0.1635, 0.9435, 0.5524], ["H", "2a", 0.2215, 0.4703, 0.5032], ["H", "2a", 0.2394, 0.1404, 0.5648], ["H", "2a", 0.2935, 0.9506, 0.961], ["H", "2a", 0.3243, 0.0353, 0.2782], ["H", "2a", 0.3244, 0.2077, 0.9745], ["H", "2a", 0.3428, 0.3188, 0.6943], ["N", "2a", 0.0295, 0.1055, 0.5762], ["N", "2a", 0.1342, 0.9007, 0.0153], ["N", "2a", 0.1943, 0.2759, 0.9551], ["Cl", "2a", 0.4152, 0.5744, 0.1115], ["Cl", "2a", 0.4709, 0.7515, 0.596]], "relaxed_in": "r²SCAN+rVV10", "starting_structure": "a measured one from the Crystallography Open Database"}, "ground_state": {"method": "r²SCAN+rVV10", "program": "dft", "energy_above_hull_meV_per_atom": 139, "band_gap_eV": 4.76, "magnetic_order": "none"}, "notes_on_the_results": {"notes": ["The gap with spin–orbit coupling is HSE06's, less the 0.01 eV that the coupling takes from the gap in r²SCAN on this structure."]}, "run_times": {"this_property": ["HSE06 single point with band energies (42 atoms, 18 k-points, bands at 10 k-points): 39 s on 16 vCPUs (AMD EPYC).", "r²SCAN single point (42 atoms, 24 k-points): 18 s on 4 vCPUs (AMD EPYC).", "r²SCAN single point (42 atoms, 96 k-points): 20 s on 16 vCPUs (AMD EPYC).", "r²SCAN single point with band energies, 3 runs (42 atoms, 24 k-points): from 7 s (bands at 20 k-points) to 22 s (bands at 86 k-points) on 16 vCPUs (AMD EPYC), summing to 47 s.", "r²SCAN+SOC single point with band energies (42 atoms, 24 k-points, with a search for the band edges over many further k-points): 97 s on 16 vCPUs (AMD EPYC).", "Together these used 55 vCPU-minutes.", "Of these, the runs added for a study of the band edges with spin–orbit coupling (methods run: r²SCAN, r²SCAN+SOC) used 45 vCPU-minutes.", "A calculation may also rest on runs that weren't added for it."]}}